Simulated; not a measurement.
{"formula": "ScNbO4", "space_group": "Pnc2", "property": "point defect", "of": {"defect": "F on O's site", "site": ["O", "4c", 0.189, 0.2115, 0.2853]}, "method": {"name": "r²SCAN supercell at one k-point, searched from several starting structures in PBEsol, corrected for its size, and set against HSE06's band edges", "program": "VASP 6.6.1, with our DFT code for the band edges and the permittivity, and pydefect 0.10.1 for the correction"}, "notes": ["Charges from +1 to −1 were calculated, in a supercell of 96 atoms whose images lie 11.2 Å apart. There, at one mean-value k-point, away from Γ, VASP relaxed eleven defect structures with PBEsol, and then, with r²SCAN, the best at each charge that the defect held. A relaxation stops, often at its first step in the second functional, once it is predicted to gain under 4 meV more in the first or 8 meV in the second, and that gain is counted. One that runs out of steps may have up to 50 meV left. The size correction (after Kumagai and Oba) uses a static permittivity of 18 to 29 by axis. Of two sites it is on the one that is lowest at a charge of +1, by 0.48 eV in PBEsol. Its other charges were started only there, and on another site its levels may differ.", "The remaining notes are on the crystal's structure and ground state.", "In a wide-gap oxide of Ti, V, Nb, Ta, Mo or W, the gap in r²SCAN is typically 0 to 15% below the measured edge of absorption, by our tests."], "caution": "Some of these results are doubtful; see the notes after them.", "structure": {"cell": {"a": 5.104, "b": 4.813, "c": 5.705}, "sites": [["Sc", "2a", 0, 0, 0], ["Nb", "2b", 0.5, 0, 0.3667], ["O", "4c", 0.189, 0.2115, 0.2853], ["O", "4c", 0.337, 0.7397, 0.5658]], "relaxed_in": "r²SCAN", "starting_structure": "a calculated one from the Alexandria database"}, "values": {"host_band_gap_eV": 4.92, "stable_charges": [1, 0], "further_charges_may_be_stable": true, "transition_levels": [{"charges": "+1/0", "above_valence_band_eV": 4.08, "below_conduction_band_eV": 0.84, "kind": "electron localised at the defect"}], "formation_energy_with_fermi_level_at_valence_band_top_eV": {"+1": -3.44, "0": 0.64, "-1": 6.09}, "formation_energy_with_fermi_level_in_mid_gap_eV": -0.98, "growth_for_these_energies": {"favours_the_defect": "most", "chemical_potentials_from_elements_at_0_K_eV": {"F": -4.23, "O": -3.68}, "in_equilibrium_with": ["solid ScF₃ from the Materials Project", "solid ScNb₃O₆ from our own calculations"]}, "unpaired_electrons": {"+1": 0, "0": 1}, "capture_of_a_carrier": {"charge_before": 0, "captures": "hole", "zero_phonon_line_eV": 4.08, "relaxation_energy_eV": 0.87, "mean_phonon_energy_meV": 82, "huang_rhys_factor": 10.6, "classical_barrier_to_nonradiative_capture_eV": 2.95, "emission_peak_if_radiative_eV": 3.21, "emission_width_at_300_K_eV": 0.66}}, "ground_state": {"method": "r²SCAN", "program": "our DFT code", "energy_above_hull_meV_per_atom": 14, "magnetic_order": "none"}, "notes_on_the_results": {"notes": ["Aligned by the mean electrostatic potential, HSE06's valence-band top lies 0.71 eV below r²SCAN's, and its conduction-band bottom 0.43 eV above r²SCAN's, whose gap is 3.78 eV with the supercell's settings. Unless it is said below, a deep level stays put while those edges move, so its depth changes by that edge's shift.", "At the level (+1/0) the electron is localised on a single Nb (one with 1 F and 5 O neighbours). Its energy is taken from the orbital that it fills, in the distorted cell with that orbital empty, since r²SCAN would spread it out, and moves with the conduction-band bottom from r²SCAN to HSE06. It isn't known whether the defect can turn negative, since no starting structure put a second electron into the first one's distortion.", "At a charge of +1, it has 2 Sc at 2.15 to 2.27 Å and 1 Nb at 2.19 Å, where O had 1 Nb at 1.94 Å and 2 Sc at 2.09 to 2.15 Å. At a charge of 0 the defect has the localised electron. 73% of its orbital is on one Nb. The Nb's 5 bonds to O, of 1.86 to 2.17 Å, lengthen by between 0.01 and 0.11 Å, and its bond to F, of 2.19 Å, lengthens by 0.02 Å.", "At a charge of 0 the defect can capture a hole from the valence-band top, which frees 4.08 eV. The atoms then move, by 1.5 amu^½ Å in mass-weighted distance, and give 0.87 eV to phonons, so the emission peaks at 3.21 eV. Of that relaxation, 0.29 eV is the correction for the cell's size, mostly for the ions' polarisation beyond it. The motion and its forces are only those within the cell. By the forces that set off that motion, the phonons' mean energy is 82 meV, and so the Huang–Rhys factor is 11. That makes the band 0.63 eV wide at half its height in the cold, and 0.66 eV at 300 K. The two states' parabolas cross 3.0 eV up, which is the classical barrier to capture without light. Any error in HSE06's gap passes into these energies. Stiff modes rule the phonons' mean energy, so the Huang–Rhys factor is a lower bound. The hole is taken from its band's edge, though by this method it first traps itself in this crystal, by 0.66 eV, which would lower the zero-phonon line by as much. In our tests in GaN, this method's emission peaks were 0.15 to 0.9 eV too low.", "At a charge of −1 the extra electrons spread widely from each of the search's usual starting structures that settled in PBEsol, whose conduction band lies too low. A DX centre isn't ruled out.", "By this method an electron also traps itself in the perfect crystal, by 0.51 eV, so no more than the rest of its depth binds it to the defect.", "F₂ and O₂ are taken as no richer than at 1000 K and 1 bar, and all else is at 0 K. With the Fermi level less than 3.44 eV above the valence-band top its energy is below zero, so it would form until it had pushed the Fermi level back.", "At a charge of −1, where it isn't stable, the last carriers may be the band's own, which only so small a cell holds near the defect. Only the nearest neighbours are listed, so longer bonds may be left out. In such a compound of Nb, HSE06's gap may be too wide as well as too narrow, and the levels' depths err with it. The edges' error also passes into the formation energies of charged states, and of those with a shallow or localised carrier.", "The remaining notes are on the crystal's structure and ground state.", "The crystal lies 14 meV per atom above another structure of this formula, one from the Materials Project in space group P2/c."], "on_the_method": {"known_error": "Twenty donors' levels were 0.15 eV from measured ones on average, but the seven deeper than 0.1 eV were 0.4 off and the worst 1.4; formation energies were 0.5 eV off for Schottky and Frenkel pairs, nearly all in halides, and a like calculation of neutral oxygen vacancies was 0.8 eV off."}}, "run_times": {"this_property": ["Our DFT code, r²SCAN single point (12 atoms, 72 k-points): 8 s on 4 vCPUs (AMD EPYC).", "Our DFT code, HSE06 single point with band energies (12 atoms, 36 k-points, bands at 2 k-points): 35 s on 16 vCPUs (AMD EPYC).", "Our DFT code, r²SCAN single point with band energies (12 atoms, 128 k-points, bands at 4 k-points): 10 s on 4 vCPUs (AMD EPYC).", "Our DFT code, r²SCAN DFPT Γ-point phonons, permittivity and Born charges with their ground state (12 atoms, 72 k-points, further k-points of its own for the field's response): 21 s on 16 vCPUs (AMD EPYC).", "pydefect, finite-size charge corrections, 14 runs: 2 to 4 s each on 4 vCPUs (AMD EPYC), summing to 36 s.", "Its runs, timed or not, include those on the perfect crystal, and any on an element, but not those behind its hull of competing phases."]}}